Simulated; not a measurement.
{"property": "capture of carriers at a defect's level", "host": "Hf₀.₅Zr₀.₅O₂ in hafnia's polar orthorhombic form, with Hf and Zr in alternate (001) planes", "formula": "HfZrO4", "space_group": "Pc", "defect": "Al on a site of Zr next to N on a site of O", "symbol": "Al_Zr–N_O", "level": "(+3/+2)", "lies_on": "site 1 of O's 4 kinds (1 Hf and 2 Zr at a mean 2.11 Å in the crystal)", "series": ["Capture at the levels of Al_Zr–N_O in Hf₀.₅Zr₀.₅O₂ in hafnia's polar orthorhombic form, with Hf and Zr in alternate (001) planes", "Capture at the (+3/+2) level of Al_Zr in Hf₀.₅Zr₀.₅O₂ in hafnia's polar orthorhombic form, with Hf and Zr in alternate (001) planes, alone and with a neighbouring defect", "Capture at the (+3/+2) level of N_O in Hf₀.₅Zr₀.₅O₂ in hafnia's polar orthorhombic form, with Hf and Zr in alternate (001) planes, alone and with a neighbouring defect"], "method": "Every value is calculated by DFT, and not measured, in our plane-wave PAW DFT code. Each is under its method's name: the screened hybrid HSE06; DD-r²SCAN, which is r²SCAN with a share of 1/ε∞ = 0.205 of unscreened exact exchange; the middle-range hybrid HISS; or plain r²SCAN, whose gap is too narrow. The cell has 144 sites, on r²SCAN's lattice, with one mean-value k-point and smooth cutoffs centred on 510 eV (HSE06 and HISS) and 540 eV (DD-r²SCAN and r²SCAN). Each charge's start came from a search of many sites, shapes and spins in r²SCAN and HSE06, on an earlier build. HSE06 relaxed those starts. To find two states that a downhill path joins, one charge's structure is then given the other charge and relaxed. Each method relaxed both states at those spins, and followed each along the line through the minima, with closed shells kept unpolarised. Lower electronic states were searched for at both minima's structures, and not at the other points. The points take a looser SCF tolerance than the default, which moved a test's energy by under 0.2 meV. Where the carrier leaves its orbital on the defect, the difference of the two curves is extended as a straight line. Levels have Kumagai and Oba's correction (Phys. Rev. B 89, 195205), and count from that method's own band edges. The ions beyond the cell are added, as a second vibration that a point charge displaces, to the relaxation energies, Huang–Rhys factors, light, barriers and cross-sections. Cross-sections follow Alkauskas, Yan and Van de Walle (Phys. Rev. B 90, 075202), on each method's anharmonic curves. All take HSE06's electron–phonon coupling with the bands within 26 meV of the edge, uncorrected for the cell's charge, and a point charge's Sommerfeld factor at HSE06's harmonic mean mass. That analysis is by our own code. There is no spin–orbit coupling, dispersion term, vibrational entropy or narrowing of the gap by vibrations.", "lab_check": {"result": "This kind missed most of the marks that were set before it was compared with measurements. Only its levels passed. The figures are HSE06's, mostly for Si, Ge and GaN, and no gate oxide or silicon nitride was checked.", "levels": "Passed in HSE06 and DD-r²SCAN, and missed in the other two. 55 of 57 were found, and missed by 0.13 eV on average (10% of the gap), and by up to 0.67. DD-r²SCAN's missed by 0.13, HISS's by 0.18 and r²SCAN's by 0.28. Differences within a host missed by 0.14 eV, which is 90% of their mean size, though those over 0.2 eV had the right sign in 93% of pairs. The only three in oxides (Ga₂O₃ and ZnO) were all about 0.4 eV too shallow (34 to 71% of their depth). HSE06's gaps of GaN and AlN are 8% too narrow, and the other hybrids' 5 to 16% too wide. Oxides' gaps may be further off.", "relaxation_energies": "Missed. 20 were too large by 0.17 eV on average (53% of the measured mean), as an offset and not a factor, and the other hybrids' were larger still. In GaN about 0.07 eV of that comes from how the measured ones are defined. Changes within a host were good to 28%, and those over 0.1 eV had the right sign in 96% of pairs. Ten phonon energies were 37% too low, largely as they leave out the ions beyond the cell.", "light": "Missed. All 16 energies were too low, by 0.45 eV on average (17%; DD-r²SCAN's missed by 12% and HISS's by 11%) and by up to 1.3 in ZnO, though changes over 0.2 eV within a host all had the right sign. Ten widths in GaN were within 11% on average, but their order was unreliable.", "cross_sections": "Missed badly. 30 of 44 got a value. The 16 that release under three times their relaxation energy were off by a median factor of 10, and by up to 10⁵. The other 14 were off by a median factor of about 6,000, and by up to 10¹⁰ or more, nearly all too low, as were all 7 at attractive centres.", "barriers": "Missed. The cross-sections' own had a value for only 11, which missed by 0.02 eV on average, or as much as their size. Of the 16 classical barriers on the curves, 8 were under 0.1 eV, and the rest were 0.12 to 2.3 eV. So a high barrier or a small cross-section here doesn't show that the real capture is slow."}, "known_error": "A random sample, of 69 levels of 25 defects, was repeated in HSE06 in a cell about twice as large, at one k-point. In gaps over 2 eV the levels moved by 0.3% of the gap on average, the relaxation energies by 1.5% of their mean and the barriers by 5% of theirs. In narrower gaps those were 1.3%, 7% and 27%, the last mostly in a few cases. Cross-sections typically moved under twofold, but at worst by over 10⁵ (in Ge). By the later, fuller set of those repeats, about one in nine distances between the minima, and one in seven Huang–Rhys factors, moved by 10% or more. Searching 26 crossings in all coordinates changed their barriers by about 20% of their mean, and lowered 5 by over 0.1 eV. In a small cell, VASP's HSE06 repeated 172 sums of the two relaxation energies to 0.3% of their mean in the wider gaps, and to 0.5% in the narrower. In one more it ended in another electronic state, and was 55% higher. A barrier that rests on an extended curve is rough. Searching 61 defects again, with three times the random moves, found a lower state at 7 of their 183 stable charges (4%).", "definitions": "Q is the mass-weighted distance along the straight line from the higher charge's minimum (x = 0) to the lower's (x = 1). A charge's relaxation energy is its energy at the other's structure above its own minimum. Its phonon energy is from the cell's curvature along Q about that minimum, and its Huang–Rhys factor counts the phonons in its relaxation. A barrier on the curves is the least classical energy at which the two states meet, with the carrier at its band's edge. Tunnelling or a crossing off the line can make a real activation energy far lower, and a repulsive centre's field adds to it. Marcus's is (released − λ)²/4λ, for the mean relaxation energy λ, where the two are within twofold. A capture is inverted if it releases more than the final charge's relaxation energy. Light's energies are vertical ones, between the level and that band's edge. They're given where they lie in the gap and both charges keep the carrier on the defect, and don't show that it glows. A width is at half height, for a Gaussian. It takes one vibration along the line for all those in the cell, and so is narrower than they would give wherever soft and stiff ones both take part. A cross-section is for direct capture by many phonons alone, into one final structure, and is the coefficient over √(3kT/m), with the density-of-states mass. It leaves out capture through excited or hydrogen-like states, other vibrations, Auger capture and light, so a real one can be far larger. The carrier is taken to be in its band, though many oxides trap holes by themselves. A host's atom between the sites, with an empty site beside it, has sometimes just swung aside by about 1 Å, with its bonds whole. A small v is a vacancy.", "notes_with_values_in_HSE06_unless_they_name_another_method": ["In this host HSE06 traps a hole with no defect, about 0.35 eV from its band's edge. So a defect binds one only by as much as its level is deeper than that.", "Some of these results are doubtful; see the notes after them."], "band_gap_eV": {"HSE06": 5.62, "DD-r²SCAN": 6.33, "HISS": 6.49, "r²SCAN": 4.47}, "level_above_valence_band_eV": {"HSE06": 2.07, "DD-r²SCAN": 2.41, "HISS": 2.63, "r²SCAN": 1.22}, "distance_between_the_minima_u½Å": {"HSE06": 2.74, "DD-r²SCAN": 2.72, "HISS": 2.71, "r²SCAN": 2.66}, "longest_move_of_an_atom_Å": {"HSE06": 0.26, "DD-r²SCAN": 0.27, "HISS": 0.26, "r²SCAN": 0.26}, "part_of_each_relaxation_energy_from_ions_beyond_the_cell_eV": 0.29, "states": [{"charge": 3, "net_spin_μB": 1, "structure_in_HSE06": "One Al lies 0.99 Å from a 7-fold site of Zr, with 4 O at 1.79 to 1.90 Å, 1 N at 1.94 Å, 1 Hf at 2.92 Å and 1 Zr at 2.92 Å. One N lies between the sites, with 2 O at 1.32 to 1.34 Å and 1 Al at 1.94 Å. A 3-fold site of O is empty, 2.85 Å from the Al and 1.85 Å from the N. Those two atoms are 1.94 Å apart.", "relaxation_energy_eV": {"HSE06": 1.57, "DD-r²SCAN": 1.62, "HISS": 1.68, "r²SCAN": 1.4}, "phonon_energy_meV": {"HSE06": 37, "DD-r²SCAN": 38, "HISS": 39, "r²SCAN": 37}, "Huang_Rhys_factor": {"HSE06": 38.0, "DD-r²SCAN": 38.0, "HISS": 40.0, "r²SCAN": 33.0}}, {"charge": 2, "net_spin_μB": 0, "structure_in_HSE06": "One Al lies 0.77 Å from a 7-fold site of Zr, with 4 O at 1.80 to 1.91 Å and 1 N at 1.89 Å. One N lies between the sites, with 2 O at 1.46 Å, 1 Al at 1.89 Å and 1 Zr at 2.88 Å. A 3-fold site of O is empty, 2.67 Å from the Al and 1.62 Å from the N. Those two atoms are 1.89 Å apart.", "relaxation_energy_eV": {"HSE06": 1.6, "DD-r²SCAN": 1.66, "HISS": 1.71, "r²SCAN": 1.51}, "phonon_energy_meV": {"HSE06": 40, "DD-r²SCAN": 41, "HISS": 41, "r²SCAN": 39}, "Huang_Rhys_factor": {"HSE06": 37.0, "DD-r²SCAN": 37.0, "HISS": 38.0, "r²SCAN": 35.0}}], "electron_capture": {"reaction": "Al_Zr–N_O(+3) + e⁻ → Al_Zr–N_O(+2)", "centre": "attractive", "energy_released_eV": {"HSE06": 3.55, "DD-r²SCAN": 3.93, "HISS": 3.87, "r²SCAN": 3.25}, "Marcus's_barrier_eV": {"HSE06": 0.61, "DD-r²SCAN": 0.8, "HISS": 0.7, "r²SCAN": 0.55}, "emitted_light_eV": {"HSE06": 1.95, "DD-r²SCAN": 2.27, "HISS": 2.16, "r²SCAN": 1.74}, "its_width_at_0_K_eV": {"HSE06": 0.62, "DD-r²SCAN": 0.63, "HISS": 0.65, "r²SCAN": 0.6}, "absorbed_light_that_frees_the_carrier_eV": {"HSE06": 5.12, "DD-r²SCAN": 5.55, "HISS": 5.55}, "doubts_on_the_cross_section": "An attractive centre often captures much faster through its hydrogen-like states.", "direct_multiphonon_cross_section_at_300_K_cm²": {"HSE06": 8.8e-21, "DD-r²SCAN": 8.5e-23, "HISS": 1.3e-21, "r²SCAN": 7.7e-20}, "its_range_among_the_hybrids_in_decades": 2.0, "in_HSE06": {"coupling_eV_per_u½Å": 0.014, "coupling_taken_at": "Al_Zr–N_O(+2)", "Sommerfeld_factor_at_300_K": 28.0, "coefficient_at_300_K_cm³_per_s": 7.7e-14, "cross_section_cm²": {"150 K": 9.7e-22, "450 K": 1e-19}, "its_activation_energy_near_300_K_eV": 0.13}}, "hole_capture": {"reaction": "Al_Zr–N_O(+2) + h⁺ → Al_Zr–N_O(+3)", "centre": "repulsive", "energy_released_eV": {"HSE06": 2.07, "DD-r²SCAN": 2.41, "HISS": 2.63, "r²SCAN": 1.22}, "barrier_on_the_curves_eV": {"HSE06": 0.05, "r²SCAN": 0.01}, "Marcus's_barrier_eV": {"HSE06": 0.04, "DD-r²SCAN": 0.09, "HISS": 0.13, "r²SCAN": 0.01}, "emitted_light_eV": {"HSE06": 0.5, "DD-r²SCAN": 0.79, "HISS": 0.94}, "its_width_at_0_K_eV": {"HISS": 0.66}, "absorbed_light_that_frees_the_carrier_eV": {"HSE06": 3.67, "DD-r²SCAN": 4.06, "HISS": 4.33, "r²SCAN": 2.73}, "doubts_on_the_cross_section": "With the coupling at Al_Zr–N_O(+2) instead, HSE06 gives 1.5e-19 cm².", "direct_multiphonon_cross_section_at_300_K_cm²": {"HSE06": 3.5e-18, "DD-r²SCAN": 6.9e-19, "HISS": 2.7e-19, "r²SCAN": 8.1e-18}, "its_range_among_the_hybrids_in_decades": 1.1, "in_HSE06": {"coupling_eV_per_u½Å": 0.032, "coupling_taken_at": "Al_Zr–N_O(+3)", "Sommerfeld_factor_at_300_K": 0.00048, "coefficient_at_300_K_cm³_per_s": 2.6e-11, "cross_section_cm²": {"150 K": 2.7e-19, "450 K": 1.2e-17}, "its_activation_energy_near_300_K_eV": 0.09}}, "agreement_between_methods": {"the_level_lies": {"in the gap's lower half": "HSE06, DD-r²SCAN, HISS and r²SCAN"}, "the_lower_barrier_on_the_curves_is": {"the hole's": "HSE06, DD-r²SCAN, HISS and r²SCAN"}, "the_electron's_capture_is": {"inverted": "HSE06, DD-r²SCAN, HISS and r²SCAN"}, "the_hole's_capture_is": {"inverted": "HSE06, DD-r²SCAN and HISS", "not inverted": "r²SCAN"}, "range_of_λ_among_the_hybrids_as_percent_of_its_mean": 7}, "atoms_in_HSE06": {"orbital_that_takes_the_carrier": "By Löwdin's projections at x = 0.5 and one k-point, which can make like atoms differ, it has 52% on N1 (mostly p), 19% on O1 (mostly p) and 12% on O2 (mostly p), and 2% on the half of the atoms that is furthest from the defect.", "bonds_and_near_distances_that_change_most_Å_from_+3_to_+2": ["Hf4–O1 2.515 → 2.329", "O1–N1 1.316 → 1.456", "Zr2–N1 3.010 → 2.875", "Hf3–N1 3.168 → 3.042", "O2–N1 1.339 → 1.458", "Hf2–Al1 2.924 → 3.037"], "columns": "atom | place at x = 0, in Å from the defect's middle | move to x = 1, in Å | moments at x = 0 and 1, in μB | Bader charges likewise", "nearest_atoms": ["Al1 | -0.02 1.50 0.14 | -0.04 -0.21 0.03 | 0.03 0.00 | 2.57 2.56", "N1 | -0.66 -0.32 0.40 | 0.10 -0.21 -0.11 | 0.51 0.00 | 0.07 -0.37", "O1 | -1.75 -0.56 -0.29 | -0.12 0.05 -0.06 | 0.23 0.00 | -0.81 -0.95", "O2 | -0.82 -0.60 1.70 | -0.01 -0.01 0.02 | 0.13 0.00 | -0.86 -0.95", "O3 | 1.19 1.61 1.45 | -0.01 -0.01 -0.01 | 0.00 0.00 | -1.49 -1.49", "O4 | -1.24 1.92 -1.12 | 0.03 0.01 0.03 | 0.00 0.00 | -1.50 -1.50", "O5 | 1.38 1.54 -1.08 | -0.01 0.00 0.01 | 0.00 0.00 | -1.49 -1.48", "O6 | -1.35 1.97 1.42 | 0.00 -0.04 0.00 | 0.01 0.00 | -1.48 -1.47", "O7 | 1.38 -3.19 -1.07 | 0.02 -0.04 -0.01 | 0.00 0.00 | -1.40 -1.41", "Hf1 | 0.10 -2.26 -2.52 | 0.00 0.00 0.03 | 0.01 0.00 | 2.75 2.76", "Zr1 | 2.63 -2.20 0.29 | -0.03 0.00 0.00 | 0.01 0.00 | 2.72 2.72", "O8 | 0.60 3.75 -0.43 | 0.07 0.11 -0.09 | 0.00 0.00 | -1.41 -1.38", "O9 | 3.20 -0.49 -0.56 | -0.01 0.00 0.01 | 0.00 0.00 | -1.36 -1.37", "O10 | 1.81 -1.14 1.92 | 0.03 0.00 0.02 | 0.00 0.00 | -1.37 -1.37", "Hf2 | 0.17 2.90 -2.42 | 0.00 0.00 0.03 | 0.00 0.00 | 2.78 2.78", "Zr2 | -2.91 -2.31 0.25 | 0.05 0.05 -0.02 | 0.01 0.00 | 2.74 2.75", "Hf3 | 0.21 -2.27 2.75 | -0.03 0.05 -0.03 | 0.01 0.00 | 2.79 2.80", "Hf4 | -2.46 0.59 -2.41 | 0.02 -0.04 0.07 | 0.01 0.00 | 2.80 2.80"]}, "curves_in_HSE06": {"columns": "x | Q in u½Å | the cell's energy in eV above its own minimum, of Al_Zr–N_O(+3) | of Al_Zr–N_O(+2). Brackets mark a point that the curve leaves out, as one charge's electrons are changing their state there or before it, and a dash one that wasn't obtained.", "points": ["-1.57 | -4.31 | 2.634 | (6.218)", "-1.13 | -3.10 | 1.388 | (4.718)", "-0.72 | -1.96 | 0.581 | 3.385", "-0.33 | -0.91 | 0.131 | 2.211", "0.00 | 0.00 | 0.000 | 1.315", "0.25 | 0.69 | 0.078 | 0.763", "0.50 | 1.37 | 0.319 | 0.347", "0.75 | 2.06 | 0.723 | 0.088", "1.00 | 2.74 | 1.284 | 0.000", "1.32 | 3.61 | 2.186 | 0.142", "1.65 | 4.52 | (3.028) | 0.598", "2.00 | 5.47 | – | 1.393", "2.37 | 6.49 | – | 2.587"]}, "host_crystal": {"primitive_cell_Å": ["0.0000 5.0511 0.0000", "-0.0077 0.0000 5.0781", "5.2654 0.0000 -0.0080"], "supercell_matrix": [[-2, 1, -1], [1, -2, -1], [-1, -2, 1]], "nearest_image_Å": 12.5, "means_over_directions_in_r²SCAN": {"optical_permittivity": 4.88, "static_permittivity": 23.6, "mean_longitudinal_optical_phonon_meV": 83}, "masses_of_one_band_and_valley_in_HSE06": {"electron": {"density_of_states": 1.8, "harmonic_mean": 1.8}, "hole": {"density_of_states": 2.5, "harmonic_mean": 1.7}}}, "notes_on_the_results": {"notes_with_values_in_HSE06_unless_they_name_another_method": ["In Al_Zr–N_O(+2), N has left its site.", "Al_Zr–N_O(+2) is never the lowest charge (a negative U), by at least 0.02 eV: +3 and +1 are equal at 2.05 eV from the valence band's edge."]}, "run_times": ["HSE06 relaxation and search for lower electronic states in our DFT code, 3 runs (144 atoms): 28 to 39 s each on one H100.", "HSE06 in our DFT code: both charges' relaxations, the points of both curves, and the searches for lower electronic states (144 atoms): 223 s on one H100.", "HSE06 relaxation of the perfect supercell, and band edges in the primitive cell, in our DFT code (144 atoms): 24 s on one H200.", "HSE06 electron–phonon couplings with the band edges in our DFT code (144 atoms): 142 s on one H100.", "DD-r²SCAN in our DFT code: both charges' relaxations, the points of both curves, and the searches for lower electronic states (144 atoms): 248 s on one H100.", "DD-r²SCAN relaxation of the perfect supercell, and band edges in the primitive cell, in our DFT code (144 atoms): 24 s on one H200.", "HISS in our DFT code: both charges' relaxations, the points of both curves, and the searches for lower electronic states (144 atoms): 288 s on one H100.", "HISS relaxation of the perfect supercell, and band edges in the primitive cell, in our DFT code (144 atoms): 34 s on one H200.", "r²SCAN in our DFT code: both charges' relaxations, the points of both curves, and the searches for lower electronic states (144 atoms): 1,261 s on 32 vCPUs (AMD EPYC 9755).", "r²SCAN relaxation of the perfect supercell, and band edges in the primitive cell, in our DFT code (144 atoms): 17 s on 32 vCPUs (AMD EPYC)."]}